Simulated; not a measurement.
{"formula": "InSb", "space_group": "F-43m", "property": "a dopant's or impurity's charge states, levels and formation energy", "of": {"defect": "Ga on In's site"}, "series": ["Guests on In's site in InSb (F-43m)", "Ga on In's site in different crystals"], "results": {"r²SCAN+rVV10": {"method": {"name": "r²SCAN+rVV10 supercell at one k-point, searched from several starting structures in PBEsol, corrected for its size, and set against HSE06's band edges, with the energies of the states that are stable or nearly so from a larger supercell of 128 atoms at four k-points", "program": "VASP 6.6.1 for the supercells and the alignment of the band edges, and our DFT code for the host's permittivities, gap in HSE06 and competing phases, with our own scripts for the search, the relaxations and the size correction", "known_error": "As it's run here, against 16 measured levels of s and p elements on a site (12 in Si or Ge), this method was 0.09 eV off on average, or 7% of the gap (34% at worst), where guessing mid-gap is 31% off. That passed our mark. It gave no value for 2 more. For impurities of all sorts it missed our pass mark in Ge, since it lacked over a fifth of the levels and it often mistook the change from one guest to another: 29 levels were 24% of the gap off on average, and mostly too high. The tests of the method as it's run here weren't blind: the calculation, and our rules for which values count, were refined after results on those cases had been seen, though nothing was fitted to them. Formation energies were checked only for 8 interstitial 3d metals in Si, and were 0.43 eV (16%) from measured ones on average, and mostly too low.", "formation_energies": "They are VASP's, all shifted by under 0.01 eV, which is our DFT code's difference from it on single points at a charge of 0, each with its own elements. That is because VASP's PAW files here are lighter."}, "values": {"host_band_gap_in_HSE06_eV": 0.36, "stable_charges": [0], "transition_levels": [], "formation_energy_with_fermi_level_at_valence_band_top_eV": {"0": 0.1}, "formation_energy_with_fermi_level_in_mid_gap_eV": 0.1, "growth_for_these_energies": {"favours_the_defect": "most", "chemical_potentials_from_elements_at_0_K_eV": {"Ga": -0.01, "In": 0.0}, "in_equilibrium_with": ["solid GaSb from the Materials Project"]}}, "bader_charges": {"method": "Bader's partition of r²SCAN+rVV10's density in our DFT code, on VASP's structures and spins, in units of e. They are usually much smaller than formal charges.", "by_the_cell's_charge": {"0": {"guest": 0.41, "atom_that_it_replaces": 0.53, "nearest_neighbours": [{"element": "Sb", "count": 4, "mean_charge": -0.49, "in_the_perfect_crystal": -0.53}]}}}, "second_code": {"method": "Our DFT code repeated the stable states in r²SCAN+rVV10 as single points on VASP's structures and spins, with its own PAW files and its own energies of the elements. It then searched each for a lower electronic state, with the spin free and the atoms held. The structures, the band edges, any change in a larger supercell and any hydrogen-like estimate are taken from the first calculation, so those aren't checked.", "formation_energy_from_the_elements_in_mid_gap": {"VASP_eV": 0.1, "dft_eV": 0.1}, "search_by_charge": {"0": "It found no state more than 0.05 eV lower."}}}, "HSE06": {"method": {"name": "HSE06 supercell at one k-point, with the atoms relaxed from where r²SCAN+rVV10 left them after a search in PBEsol, and corrected for its size, with r²SCAN+rVV10's changes of energy in a larger supercell of 128 atoms at four k-points", "program": "Our DFT code, after the semilocal runs in VASP 6.6.1, with our own scripts for the search, the relaxations and the size correction", "known_error": "As it's run here, against 18 measured levels of s and p elements on a site (13 in Si or Ge), this method was 0.08 eV off on average, or 9% of the gap (36% at worst), and mostly too high, where guessing mid-gap is 32% off. That passed our mark. For impurities of all sorts it missed our pass mark in Ge, since it lacked over a fifth of the levels and it often mistook the change from one guest to another: 30 levels were 24% of the gap off on average, and mostly too high. The tests of the method as it's run here weren't blind: the calculation, and our rules for which values count, were refined after results on those cases had been seen, though nothing was fitted to them."}, "values": {"host_band_gap_eV": 0.36, "stable_charges": [0], "transition_levels": []}, "second_code": {"method": "For a random sample, VASP repeated this study in HSE06 with its own PAW files, from the same structures of r²SCAN's, which it relaxed. It shares the host's gap, the step from the supercell's k-point to the valence-band top, the permittivity and r²SCAN's changes in a larger supercell. It tried only the spins that r²SCAN had, and made no search for a lower state.", "formation_energy_from_the_elements_in_mid_gap": {"dft_eV": 0.01, "VASP_eV": 0.05}, "result": "Neither code has a settled deep level."}}, "DD-RSH-CAM": {"method": {"name": "DD-RSH-CAM supercell at one k-point, with the atoms relaxed from where r²SCAN+rVV10 left them after a search in PBEsol, and corrected for its size, with r²SCAN+rVV10's changes of energy in a larger supercell of 128 atoms at four k-points", "program": "Our DFT code, after the semilocal runs in VASP 6.6.1, with our own scripts for the search, the relaxations and the size correction", "known_error": "As it's run here, against 16 measured levels of s and p elements on a site (13 in Si or Ge), this method was 0.10 eV off on average, or 10% of the gap (42% at worst), and mostly too high, where guessing mid-gap is 31% off. That passed our mark. It gave no value for 2 more. For impurities of all sorts it missed our pass mark in Ge, since it lacked over a fifth of the levels and it often mistook the change from one guest to another: 30 levels were 23% of the gap off on average, and mostly too high. The tests of the method as it's run here weren't blind: the calculation, and our rules for which values count, were refined after results on those cases had been seen, though nothing was fitted to them."}, "values": {"host_band_gap_eV": 0.44, "stable_charges": [0], "transition_levels": []}, "second_code": {"method": "For a random sample, VASP repeated this study in DD-RSH-CAM with its own PAW files, from the same structures of r²SCAN's, which it relaxed. It shares the host's gap, the step from the supercell's k-point to the valence-band top, the permittivity and r²SCAN's changes in a larger supercell. It tried only the spins that r²SCAN had, and made no search for a lower state.", "result": "Neither code has a settled deep level."}}}, "agreement": "The functionals r²SCAN+rVV10, HSE06 and DD-RSH-CAM agree that this defect stays neutral, with no donor or acceptor level. These results aren't independent: the hybrids start from r²SCAN+rVV10's structures and spins, or from each other's, and try no other charge, and r²SCAN+rVV10 takes HSE06's band edges.", "formation_energy_from_the_elements_in_mid_gap": {"about": "The guest comes from its element at 0 K, and any atom that it replaces returns to its own, so no compound limits their chemical potentials. The Fermi level is in the middle of HSE06's gap, and each method has its own lowest charge there. The elements have r²SCAN's structures and magnetic orders in each method, but for weak moments and moves worth under 0.05 eV, and any change that r²SCAN found in a larger supercell is added in each. Unless it's noted otherwise, the r²SCAN and rev-vdW-DF2 values are VASP's, shifted by our DFT code's difference from it on single points in r²SCAN. The HSE06 value comes from the same code and supercells as its levels, with no dispersion forces. The rev-vdW-DF2 value comes from single points in VASP on r²SCAN's structures and spins, at each charge within 0.5 eV of the lowest in r²SCAN. HSE06's and rev-vdW-DF2's formation energies haven't been checked against measurements.", "r²SCAN+rVV10": {"program": "VASP, shifted towards our DFT code", "charge": 0, "energy_eV": 0.1}, "HSE06": {"program": "our DFT code", "charge": 0, "energy_eV": 0.01, "by_charge_with_fermi_level_at_valence_band_top_eV": {"0": 0.01}}, "rev-vdW-DF2": {"program": "VASP, shifted towards our DFT code", "charge": 0, "energy_eV": -0.14}, "agreement": {"on_the_sign": "too near zero to tell", "spread_eV": 0.24}}, "explaining_quantities": {"about": "These are for the first supercell, and the charges that came out stable, except those whose energy is only an estimate. Each functional relaxes from the last one's structure, and stops once it's predicted to gain under 8 meV more (16 in r²SCAN, after its first step), so distances may be a few hundredths of an Å off its own minimum, or still the last one's. One k-point can split bonds that should be equal, by as much as 6% for a soft centre in a narrow gap, and so a splitting of that size doesn't show a real distortion. A guest's move off its site may be false too. Orbitals are Kohn–Sham ones at the supercell's one k-point, which misses the band edges, and count from that functional's own valence-band top with no correction for the cell's charge, so they aren't transition levels. The nearest atoms needn't all be bonded.", "host_band_edges_on_r²SCAN+rVV10's_structure_with_the_mean_potentials_aligned": {"r²SCAN+rVV10": {"valence_band_top_eV": 0.0, "conduction_band_bottom_eV": 0.11}, "HSE06": {"valence_band_top_eV": -0.2, "conduction_band_bottom_eV": 0.16}}, "host_static_permittivity_in_HSE06_principal_values": [16.0, 16.0, 16.0], "r²SCAN+rVV10": {"moments_and_shares": "within VASP's atomic spheres", "nearest_atoms_of_the_replaced_atom_Å": {"Sb": [2.82, 2.82, 2.82, 2.82]}, "by_charge": {"0": {"no_atom_moved_in_this_functional": true, "nearest_atoms_Å": {"Sb": [2.69, 2.69, 2.69, 2.7]}, "guest_off_its_site_Å": 0.02, "largest_move_of_a_host_atom_Å": 0.14, "the_cell's_moment_μB": 0, "highest_filled_orbital": {"eV": -0.12, "percent_on_the_guest": 1}, "lowest_empty_orbital": {"eV": 1.14, "percent_on_the_guest": 9}}}}, "HSE06": {"moments_and_shares": "Hirshfeld's and Voronoi's, in our DFT code", "nearest_atoms_of_the_replaced_atom_Å": {"Sb": [2.82, 2.82, 2.82, 2.82]}, "by_charge": {"0": {"no_atom_moved_in_this_functional": true, "nearest_atoms_Å": {"Sb": [2.69, 2.69, 2.69, 2.7]}, "guest_off_its_site_Å": 0.02, "largest_move_of_a_host_atom_Å": 0.14, "the_cell's_moment_μB": 0, "highest_filled_orbital": {"eV": -0.18, "percent_on_the_guest": 1}, "lowest_empty_orbital": {"eV": 1.5, "percent_on_the_guest": 6}}}}, "DD-RSH-CAM": {"moments_and_shares": "Hirshfeld's and Voronoi's, in our DFT code", "nearest_atoms_of_the_replaced_atom_Å": {"Sb": [2.82, 2.82, 2.82, 2.82]}, "by_charge": {"0": {"no_atom_moved_in_this_functional": true, "nearest_atoms_Å": {"Sb": [2.69, 2.69, 2.69, 2.7]}, "guest_off_its_site_Å": 0.02, "largest_move_of_a_host_atom_Å": 0.14, "the_cell's_moment_μB": 0, "highest_filled_orbital": {"eV": -0.16, "percent_on_the_guest": 1}, "lowest_empty_orbital": {"eV": 1.51, "percent_on_the_guest": 5}}}}}, "structure": {"host": {"relaxed_in": "r²SCAN+rVV10", "relaxed_by": "our DFT code", "cell": {"a": 6.521}, "sites": [["In", "4a", 0, 0, 0], ["Sb", "4c", 0.25, 0.25, 0.25]], "starting_structure": "a measured one from the Crystallography Open Database"}, "defect_in_r²SCAN+rVV10": {"supercell_vectors_Å": [[9.781, 0.0, -9.781], [0.0, 9.781, -9.781], [9.781, 9.781, 0.0]], "the_16_nearest_atoms_from_the_guest_by_charge_Å": {"0": [["Sb", 1.57, -1.54, -1.56], ["Sb", -1.56, -1.54, 1.56], ["Sb", 1.55, 1.57, 1.55], ["Sb", -1.55, 1.57, -1.55], ["In", -3.24, -3.22, 0.01], ["In", 0.02, -3.23, -3.24], ["In", 3.25, -3.22, 0.0], ["In", 0.0, -3.22, 3.25], ["In", -3.24, 0.02, -3.24], ["In", 3.24, 0.03, 3.24], ["In", -3.24, 0.02, 3.24], ["In", 3.25, 0.02, -3.24], ["In", 0.0, 3.26, -3.24], ["In", 3.24, 3.26, 0.01], ["In", 0.0, 3.26, 3.24], ["In", -3.24, 3.26, 0.0]]}}}, "notes": {"on all the methods": ["Charges from +2 to −2 were calculated, in a supercell of 54 atoms whose images lie 13.8 Å apart. There, at one mean-value k-point, away from Γ, VASP relaxed 18 defect structures with PBEsol, and then, with r²SCAN+rVV10, the best at each charge that the defect held. A relaxation stops, often at its first step in the second functional, once it is predicted to gain under 4 meV more in the first or 8 meV in the second (16 after its first step), and that gain is counted. One that runs out of steps may have up to 50 meV left. The size correction (after Kumagai and Oba) uses a static permittivity of 16.0, from our DFT code's perturbation theory with HSE06. That permittivity may not be converged. Of the structures in PBEsol, 4 began from random distortions, at a charge of 0. Where PBEsol left other forms near the best there, the lowest few were relaxed in r²SCAN+rVV10 too. That stage found no clearly lower state that is counted.", "At a charge of 0, it has 4 Sb at 2.69 Å, where In had 4 Sb at 2.82 Å.", "An electron that might trap itself beside it wasn't sought.", "Only the nearest neighbours are listed, so longer bonds may be left out.", "Every value leaves out spin–orbit coupling.", "The host was relaxed with its symmetry kept. On a coarser k-mesh that both codes took, VASP's gap with the supercell's PAW files differs from our DFT code's in HSE06 by +0.021 eV (+5.8%), and in DD-RSH-CAM by +0.098 eV (+22.5%). The conduction-band bottom is set by our DFT code's gap, so depths below it from VASP's cells would change by as much against VASP's own.", "DD-RSH-CAM's share of exact exchange comes from the electronic permittivity in HSE06, since r²SCAN nearly closes the gap, and wasn't made self-consistent. Fitted to the screening in the random-phase approximation on r²SCAN's bands, its inverse range is 1.12 Å⁻¹.", "Spin–orbit coupling closes the host's gap in r²SCAN, or nearly does, and may invert its bands, so that gap's change may understate how far the edges move.", "The search can still miss a lower structure. In 91 settled defects of a random sample, twelve further random starting structures at each charge that they held lowered the least energy at some Fermi level by over 0.1 eV in 11, in r²SCAN's first supercell. The median of those falls was 0.4 eV (17% of the gap), and the largest 1.9 eV. Counting unstable charges too, 27 of 424 states fell by over 0.1 eV. This record's values include no such further random structures.", "To scale any error here, 0.1 eV is 28% of this crystal's gap in HSE06. The tests and other runs of ours that the methods' notes cite mostly used earlier builds of the programs."], "on r²SCAN+rVV10": ["Aligned by the mean electrostatic potential, HSE06's valence-band top lies 0.20 eV below r²SCAN+rVV10's, and its conduction-band bottom 0.05 eV above r²SCAN+rVV10's, whose gap is 0.11 eV with the supercell's settings. Spin–orbit coupling is left out, and may narrow that gap by up to a few tenths of an eV. Unless it is said below, a deep level stays put while those edges move, so its depth changes by that edge's shift.", "With r²SCAN+rVV10, VASP also relaxed the states that are stable or nearly so in a larger supercell, of 128 atoms whose images lie 18.4 Å apart, and corrected them likewise. That changed their energies by −0.02 eV at 0. In that cell they and the perfect crystal were last relaxed with four k-points in place of one, which by itself changed their energies by up to 0.01 eV. The results include those changes, while the structures are the first cell's. Any other charge takes the change of the nearest one that was repeated. Counting from the valence-band top, the first cell alone gave no level in the gap.", "The defect is neutral at every Fermi level, with no level in the gap.", "With the Fermi level at the valence-band top, the formation energy is 1.54 eV at a charge of −1 and 3.13 eV at −2. By these runs those charges are never stable, and in a larger cell the defect may not keep them.", "The chemical potentials rest on energies at 0 K in r²SCAN+rVV10, by our DFT code, of the elements, the host and any competing phases, each relaxed within its symmetry and searched for lower magnetic states in small cells. Those phases were picked from lists of known and predicted crystals by earlier calculations and learned potentials' estimates, so one may have been missed. Unmeasured cells that seem to be only the host with a little of the guest weren't counted.", "The formation energy depends only on the difference between the two chemical potentials, and other pairs may give the same."], "on HSE06": ["Our DFT code then relaxed the perfect cell and three of the defect's structures in HSE06, on the same lattice but without dispersion forces. The perfect cell's atoms hardly moved. The valence-band top is the perfect cell's highest level, moved by HSE06's step from its k-point to the true top, and the gap of 0.4 eV is HSE06's by our DFT code. Spin–orbit coupling is left out, and may narrow that gap by up to a few tenths of an eV.", "At each structure's end our DFT code searched for a lower electronic state, with the net spin free. The atoms were held in that search, so it can miss a state that is lower only once they have moved. For the states that count it found none more than 0.03 eV lower.", "With r²SCAN+rVV10, VASP also relaxed the states that are stable or nearly so in a larger supercell, of 128 atoms whose images lie 18.4 Å apart, and corrected them likewise. That changed their energies by −0.02 eV at 0. In that cell they and the perfect crystal were last relaxed with four k-points in place of one, which by itself changed their energies by up to 0.01 eV. HSE06 wasn't run in that cell, and its energies at those charges are given the same changes. Any other charge takes the change of the nearest one that was repeated.", "The defect is neutral at every Fermi level, with no level found in the gap. No positive state was found to be stable in the gap. No negative state was found to be stable in the gap.", "Counting from the valence-band top, the study from r²SCAN+rVV10's energies, in the same gap, has no level in the gap.", "The defect's own relaxation in HSE06 gained 0.00 eV at 0, 0.00 eV at −1 and 0.00 eV at −2."], "on DD-RSH-CAM": ["Our DFT code then relaxed the perfect cell and three of the defect's structures in DD-RSH-CAM, on the same lattice but without dispersion forces. The perfect cell's atoms hardly moved. The valence-band top is the perfect cell's highest level, moved by DD-RSH-CAM's step from its k-point to the true top, and the gap of 0.4 eV is DD-RSH-CAM's by our DFT code. Spin–orbit coupling is left out, and may narrow that gap by up to a few tenths of an eV. DD-RSH-CAM's share of exact exchange falls from 100% at short range to 7% at long range, which is the inverse of the crystal's electronic permittivity, and is half way between at 0.4 Å.", "At each structure's end our DFT code searched for a lower electronic state, with the net spin free. The atoms were held in that search, so it can miss a state that is lower only once they have moved. For the states that count it found none more than 0.03 eV lower.", "With r²SCAN+rVV10, VASP also relaxed the states that are stable or nearly so in a larger supercell, of 128 atoms whose images lie 18.4 Å apart, and corrected them likewise. That changed their energies by −0.02 eV at 0. In that cell they and the perfect crystal were last relaxed with four k-points in place of one, which by itself changed their energies by up to 0.01 eV. DD-RSH-CAM wasn't run in that cell, and its energies at those charges are given the same changes. Any other charge takes the change of the nearest one that was repeated.", "The defect is neutral at every Fermi level, with no level found in the gap. No positive state was found to be stable in the gap. No negative state was found to be stable in the gap.", "Counting from the valence-band top, the study from r²SCAN+rVV10's energies, in HSE06's gap of 0.4 eV, has no level in the gap.", "The defect's own relaxation in DD-RSH-CAM gained 0.00 eV at 0, 0.00 eV at −1 and 0.00 eV at −2."]}, "run_times": ["HSE06 single point, with a search for lower states, in our DFT code (54 atoms): 195 s on 8 vCPUs (AMD EPYC).", "HSE06 relaxation, with a search for lower states, in our DFT code, 4 runs (54 atoms): 96 to 1,464 s each on 8 vCPUs (AMD EPYC, Intel Xeon).", "HSE06 band edges of the host in our DFT code (2 atoms): 6 s on 16 vCPUs (AMD EPYC).", "DD-RSH-CAM single point, with a search for lower states, in our DFT code (54 atoms): 255 s on 8 vCPUs (AMD EPYC).", "DD-RSH-CAM relaxation, with a search for lower states, in our DFT code, 4 runs (54 atoms): 141 to 358 s each on 8 vCPUs (AMD EPYC).", "DD-RSH-CAM band edges of the host in our DFT code (2 atoms): 6 s on 16 vCPUs (AMD EPYC).", "HSE06 single point of a reference in our DFT code, 2 runs (1 to 4 atoms): 15 to 23 s each on 8 vCPUs (AMD EPYC).", "r²SCAN+rVV10 single point, with a search for lower states, in our DFT code, 2 runs (54 atoms): 46 to 47 s each on 8 vCPUs (AMD EPYC).", "r²SCAN+rVV10 single point of a reference in our DFT code, 2 runs (1 to 4 atoms): 3 to 6 s each on 8 vCPUs (AMD EPYC)."]}